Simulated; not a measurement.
{"formula": "CaYNi2", "space_group": "Amm2", "property": "relaxed structure and formation energy", "method": {"name": "r²SCAN", "program": "dft", "known_error": "On alloys and other crystals with few anions or none in our tests, it missed measured formation enthalpies by 0.05 eV per atom and volumes by 1.5% on average. Its competing phases and elements may have used any of our builds. Put on one zero, their energies agreed within 0.13 meV per atom in nine of ten, but about one magnetic run in fifty ended in another state."}, "notes": ["A learned potential took the relaxation's first steps, and DFT finished it. No distortion of lower symmetry was looked for, except any that an order of spins or orbitals brings, so the crystal may be unstable against one.", "The hull is built from a list of measured and predicted phases of these elements, in the same method. Most of those were relaxed by a learned potential and then loosely by DFT, which in a few left the potential's cell as it was.", "In our tests the cohesive energies of 22 transition metals missed by 0.4 eV per atom on average, and a compound carries its elements' errors in proportion.", "The states at the Fermi level are averaged over about 0.1 eV.", "A label such as Ni1 counts that element's sites, in the structure's order.", "The formation energy is relative to fcc Ca, hcp Y (ferromagnetic in r²SCAN, unlike the real metal; the moments lower that metal by about 40 meV per Y atom) and ferromagnetic fcc Ni.", "Our list of phases has no other structure of this formula, so none was compared."], "values": {"formation_energy_eV_per_atom": -0.202, "energy_above_hull_meV_per_atom": 76, "cohesive_energy_eV_per_atom": 4.08, "band_gap_eV": 0.0, "states_at_fermi_level_per_eV_per_atom": 0.61, "unenhanced_sommerfeld_coefficient_mJ_per_K2_per_mol_of_atoms": 1.44, "density_g_per_cm3": 4.91, "volume_Å3_per_atom": 20.84, "magnetic_order": "none", "dimensions_of_bonding": 3, "is_polar": true, "nearest_neighbours_Å": {"Ni–Ni": 2.35, "Y–Ni": 2.82, "Ca–Ni": 2.97}, "neighbours": {"Ca": "7 Ni (6 at 2.97 and 1 at 3.06 Å) and 6 Y (2 at 3.57 and 4 at 3.64 Å)", "Y": "7 Ni (2 at 2.82, 4 at 2.91 and 1 at 3.27 Å) and 6 Ca (2 at 3.57 and 4 at 3.64 Å)", "Ni1": "2 Ni at 2.35 Å (116° apart), 4 Y at 2.91 Å and 3 Ca (2 at 2.97 and 1 at 3.06 Å)", "Ni2": "2 Ni at 2.35 Å (116° apart), 3 Y (2 at 2.82 and 1 at 3.27 Å) and 4 Ca at 2.97 Å"}, "shortest_distances_of_other_pairs_Å": {"Ca–Ca": 3.97, "Y–Y": 3.97}, "lowest_mixture_of_other_formulas": [{"formula": "Y15Ni32", "space_group": "F-43m", "share_of_atoms": 0.691, "formation_energy_eV_per_atom": -0.371, "structure_is_from": "the Materials Project"}, {"formula": "Ca", "share_of_atoms": 0.25}, {"formula": "YNi", "space_group": "Pnma", "share_of_atoms": 0.059, "formation_energy_eV_per_atom": -0.374, "structure_is_from": "the Materials Project"}], "energy_above_that_mixture_meV_per_atom": 76}, "structure": {"cell": {"a": 3.986, "b": 3.967, "c": 10.545}, "sites": [["Ca", "2a", 0, 0, 0], ["Y", "2b", 0.5, 0, 0.2812], ["Ni", "2a", 0, 0, 0.7097], ["Ni", "2b", 0.5, 0, 0.5918]], "relaxed_in": "r²SCAN", "before_relaxation": {"source": "a calculated one from the Alexandria database", "space_group": "Amm2", "cell": {"a": 4.069, "b": 3.915, "c": 10.562}, "sites": [["Ca", "2a", 0, 0, 0], ["Y", "2b", 0.5, 0, 0.2815], ["Ni", "2a", 0, 0, 0.7122], ["Ni", "2b", 0.5, 0, 0.5877]]}}, "notes_on_the_results": {"notes": ["No lower state came from starting with parallel or opposed spins."]}, "run_times": {"relaxation_and_ground_state": ["The learned potential PET-OMat, first guess at the structure, which DFT may not use (4 atoms): 7 s on 4 vCPUs (AMD EPYC).", "r²SCAN single point, 9 runs: from 10 s (4 atoms, 420 k-points, light settings) to 32 s (8 atoms, 210 k-points, spin-polarised, light settings) on 4 vCPUs (AMD EPYC), summing to 2.7 min.", "r²SCAN single point, 2 runs (8 atoms, 270 k-points, spin-polarised, light settings): 14 to 17 s each on 16 vCPUs (AMD EPYC).", "r²SCAN relaxation (4 atoms, 480 k-points, 6 steps): 21 s on 4 vCPUs (AMD EPYC).", "r²SCAN relaxation (4 atoms, 2,646 k-points, 5 steps): 26 s on 16 vCPUs (AMD EPYC).", "r²SCAN single point with band energies (4 atoms, 560 k-points, bands at 462 k-points): 23 s on 4 vCPUs (AMD EPYC).", "Together these used 30 vCPU-minutes."]}}